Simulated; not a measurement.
{"material": "amorphous SiO₂/largely crystalline HfO₂ with an oxide layer of 75% Ti and 25% Li", "family": "dipole layers between amorphous silica and largely crystalline hafnia", "design": {"dopant": "Li", "codopant": "Ti", "share": 75}, "added_cations_1e14_per_cm2": {"Li": 1.81, "Ti": 5.44}, "method": "Learned potentials made this structure. NEP89 quenched the two films, and PET-MAD relaxed them, and then, with every mass set to 25 u, melted the middle of the stack at 5000 K, held it at 3200 K for 4.5 ps, cooled it to 1400 K in 9 ps and then to 100 K, and relaxed it. r²SCAN at 500 eV (PAW, Γ point, dipole correction) then relaxed it for up to 12 steps, towards 0.12 eV/Å. Atoms tagged 0 stayed where the potentials put them, and those tagged 2 moved as one body. The undoped stacks' and crystalline oxides' values were calculated beforehand in the DFT code, with the same PAW files. A threshold shift is the vacuum step of a blank, which is the same stack with a layer of HfO₂, less this stack's.", "check_against_measurements": "This method missed its check: for six elements, differences between mean shifts were 0.32 V off, where 0.25 was allowed and predicting no change gives 0.44. That supports a large change's direction, and not its size. The other quantities are unchecked. No measured shift was compared for Li. Measured with Ti alone, in other stacks: about +0.25 V for 1 nm of its oxide (Maeng et al., Applied Physics Letters 96, 082905, 2010).", "limits": "There is no silicon channel, gate metal or fixed charge, and the layer was put at the interface by hand. The potentials have no explicit long-range electrostatics. PET-MAD's energies favour large dipoles more than r²SCAN's do, so it probably exaggerates differences between layers. The slab's free faces can set its gap. The melt's height is fixed by an assumed volume for each oxide, which the added thickness mostly repeats.", "note": "This is one small glass. Its step scatters from glass to glass by 0.6 to 1.2 V, depending on the layer, so only the mean of many is a prediction. A state's shares are as the DFT code divides it among the atoms, and another division would give other shares.", "zero_of_the_shifts": "The blank only adds HfO₂ to HfO₂, which should shift nothing, yet its vacuum step lies 0.26 ± 0.05 V from that of the stack with no layer, for an unknown cause. So the zero of these shifts is unsure by about that much, and those from the blank were mostly more negative than the measured ones.", "threshold_shift_of_all_cells_V": {"mean": -0.454, "standard_error": 0.077, "cells": 128, "mean_from_the_stack_with_no_layer": -0.189}, "r2SCAN": {"vacuum_step_hafnia_less_silica_eV": -1.275, "slab_gap_eV": 3.122, "highest_filled_state_shares": {"O": 0.96, "Si": 0.0, "Hf": 0.04, "Li": 0.0, "Ti": 0.0}, "lowest_empty_state_shares": {"O": 0.22, "Si": 0.0, "Hf": 0.04, "Li": 0.0, "Ti": 0.74}, "threshold_shift_V": -0.015, "largest_force_left_eV_per_angstrom": 0.098, "dopants": {"Li": {"effective_coordination_number": 3.3, "oxygen_bond_angstrom": 1.985, "share_of_its_oxygens_on_Si": 0.6, "share_of_its_oxygens_on_Hf": 0.2}, "Ti": {"effective_coordination_number": 3.95, "oxygen_bond_angstrom": 1.848, "share_of_its_oxygens_on_Si": 0.21, "share_of_its_oxygens_on_Hf": 0.71}}, "Si_O_Si_bridges": 43, "oxygens_on_one_Si": 10, "O_O_bonds": 0}, "structure_from_the_learned_potentials": {"cell_angstrom": [10.5, 10.5, 28.0], "elements": "O O O Si O Si Si Si Si O O O Si O O Si O O Si O Si O O Si O Si O Si O Si O O O O O Si O O Si O Si O O O O O O Si O O O O O O O Si O Si Si Si Si O Si O O O O O Si O O O O Hf O Hf Hf O O O O O O O O O Hf Hf O O O Hf O Hf O O O O Hf O Hf O O O Hf O Hf Hf O O O O Hf Hf Hf O Hf Hf O Hf O O O Hf Hf Hf O O O Hf O Hf O O O O O O O O Hf O O O O O Li Ti Li O O O O Ti O O O O Ti O O Ti Ti Ti O", "tags": "101001111001011111000011000010001111110101010010000100011110101101010100221221221222211121211122222122112111212212211112111122121221112121111222111111111111111111111", "positions_angstrom": [[2.796, 5.168, 9.965], [8.64, 5.703, 7.293], [2.611, 9.906, 8.725], [5.654, 4.928, 6.483], [6.681, 10.021, 8.593], [6.1, 1.025, 8.962], [4.537, 10.409, 14.494], [3.214, 6.28, 11.076], [1.564, 4.772, 8.999], [6.353, 4.644, 7.93], [8.553, 8.902, 7.175], [4.504, 0.668, 13.048], [1.719, 0.686, 8.274], [6.483, 4.017, 11.647], [9.602, 5.97, 11.284], [10.241, 9.49, 10.56], [5.015, 0.734, 10.176], [0.332, 0.182, 11.462], [2.967, 1.622, 5.705], [2.766, 3.223, 5.394], [8.082, 9.222, 8.672], [2.188, 3.916, 7.763], [8.117, 7.772, 9.488], [1.633, 1.118, 11.186], [8.873, 7.211, 5.146], [7.969, 4.474, 8.14], [9.904, 9.843, 5.134], [2.728, 4.519, 6.348], [7.123, 1.624, 12.418], [0.227, 0.651, 5.675], [0.451, 7.987, 6.516], [4.494, 1.259, 5.212], [8.968, 3.181, 11.449], [9.152, 10.119, 9.517], [8.298, 4.687, 9.645], [2.304, 8.397, 9.103], [1.458, 1.547, 9.605], [8.675, 3.194, 14.411], [8.563, 2.838, 5.752], [2.844, 0.04, 11.334], [8.208, 5.837, 5.722], [7.088, 2.094, 9.757], [2.876, 1.287, 7.299], [5.867, 5.728, 13.733], [8.455, 3.114, 7.366], [5.592, 3.574, 5.618], [1.746, 2.41, 12.138], [9.53, 8.482, 5.962], [0.432, 0.506, 7.291], [6.58, 5.996, 5.675], [1.726, 0.815, 5.013], [2.331, 6.085, 12.419], [4.114, 5.325, 6.609], [0.811, 6.047, 8.302], [7.326, 1.817, 5.337], [8.602, 7.278, 10.978], [5.181, 9.048, 11.801], [4.455, 10.484, 11.537], [5.346, 4.876, 12.406], [1.43, 6.865, 7.05], [7.393, 2.709, 11.259], [1.761, 5.754, 5.899], [9.537, 4.461, 10.647], [0.422, 4.086, 9.922], [8.563, 4.352, 5.066], [4.804, 6.175, 11.505], [5.712, 1.647, 7.45], [3.102, 7.724, 10.333], [5.797, 2.002, 5.88], [7.275, 7.059, 11.826], [2.737, 7.598, 7.68], [9.898, 2.016, 5.371], [8.216, 2.974, 21.174], [9.69, 9.973, 22.558], [0.57, 10.19, 17.204], [9.692, 2.973, 22.558], [1.853, 8.223, 21.455], [4.881, 4.117, 17.215], [0.486, 4.721, 22.926], [2.966, 6.473, 21.171], [7.967, 10.25, 17.686], [5.687, 6.475, 20.977], [8.545, 1.224, 22.987], [3.294, 4.723, 22.985], [8.214, 6.476, 21.175], [6.733, 6.212, 17.056], [6.018, 10.033, 18.692], [4.208, 8.015, 16.726], [0.485, 8.224, 22.929], [6.708, 8.162, 19.325], [5.686, 9.973, 20.977], [2.654, 0.224, 17.597], [2.465, 8.868, 16.506], [8.779, 6.606, 17.167], [0.439, 2.972, 20.97], [5.734, 1.222, 22.934], [2.968, 2.973, 21.17], [8.545, 8.225, 22.987], [4.44, 2.972, 22.561], [7.008, 8.451, 14.077], [7.103, 1.224, 21.462], [3.293, 1.224, 22.984], [4.039, 3.976, 12.574], [6.841, 1.256, 19.415], [7.105, 4.724, 21.461], [9.801, 1.408, 18.924], [0.662, 6.46, 18.892], [10.305, 9.728, 18.998], [0.437, 9.972, 20.972], [4.286, 6.251, 15.7], [0.437, 6.474, 20.972], [8.546, 4.726, 22.986], [7.583, 9.512, 15.714], [7.101, 8.224, 21.464], [1.855, 4.721, 21.455], [5.975, 8.956, 16.832], [0.859, 2.82, 18.668], [3.917, 2.665, 16.133], [6.624, 4.78, 19.36], [4.437, 9.972, 22.562], [1.811, 1.054, 19.323], [10.298, 3.042, 16.825], [2.301, 2.339, 17.297], [5.957, 2.941, 18.674], [1.854, 1.223, 21.454], [9.69, 6.474, 22.558], [4.068, 9.527, 18.368], [5.734, 4.722, 22.931], [1.428, 8.365, 19.338], [4.438, 6.472, 22.561], [5.689, 2.972, 20.976], [7.099, 2.038, 14.327], [4.326, 6.785, 18.373], [9.471, 7.966, 18.691], [3.292, 8.223, 22.983], [0.661, 6.788, 16.887], [0.485, 1.224, 22.926], [1.613, 4.659, 19.272], [9.178, 8.335, 15.992], [4.747, 1.476, 17.841], [8.822, 1.604, 17.195], [2.965, 9.973, 21.171], [8.214, 9.974, 21.174], [5.733, 8.223, 22.936], [6.03, 0.38, 15.016], [5.643, 3.328, 14.948], [0.492, 6.485, 13.069], [5.987, 7.717, 12.877], [2.736, 7.66, 13.794], [2.713, 3.432, 14.773], [0.755, 8.56, 9.66], [4.303, 8.794, 14.506], [0.58, 4.59, 13.759], [5.918, 6.486, 18.988], [9.066, 5.531, 15.549], [8.494, 0.783, 15.317], [7.339, 2.824, 17.256], [0.993, 7.969, 14.328], [2.261, 3.911, 13.125], [9.543, 5.372, 18.485], [3.539, 0.657, 15.579], [0.664, 8.37, 15.956], [5.673, 5.196, 15.772], [9.996, 4.093, 15.154], [9.515, 8.472, 11.591]]}, "structure_after_r2SCAN": {"cell_angstrom": [10.5, 10.5, 28.0], "elements": "O O O Si O Si Si Si Si O O O Si O O Si O O Si O Si O O Si O Si O Si O Si O O O O O Si O O Si O Si O O O O O O Si O O O O O O O Si O Si Si Si Si O Si O O O O O Si O O O O Hf O Hf Hf O O O O O O O O O Hf Hf O O O Hf O Hf O O O O Hf O Hf O O O Hf O Hf Hf O O O O Hf Hf Hf O Hf Hf O Hf O O O Hf Hf Hf O O O Hf O Hf O O O O O O O O Hf O O O O O Li Ti Li O O O O Ti O O O O Ti O O Ti Ti Ti O", "tags": "101001111001011111000011000010001111110101010010000100011110101101010100221221221222211121211122222122112111212212211112111122121221112121111222111111111111111111111", "positions_angstrom": [[2.786, 5.121, 9.939], [8.64, 5.703, 7.293], [2.576, 9.886, 8.716], [5.654, 4.928, 6.483], [6.681, 10.021, 8.593], [6.109, 1.022, 8.928], [4.513, 10.287, 14.322], [3.187, 6.235, 11.033], [1.543, 4.756, 8.985], [6.353, 4.644, 7.93], [8.553, 8.902, 7.175], [4.587, 0.607, 12.913], [1.719, 0.686, 8.274], [6.454, 3.92, 11.568], [9.619, 5.97, 11.249], [10.205, 9.451, 10.568], [4.983, 0.768, 10.096], [0.334, 0.114, 11.478], [2.967, 1.622, 5.705], [2.766, 3.223, 5.394], [8.082, 9.222, 8.672], [2.188, 3.916, 7.763], [8.109, 7.761, 9.448], [1.628, 1.047, 11.177], [8.873, 7.211, 5.146], [7.969, 4.474, 8.14], [9.904, 9.843, 5.134], [2.728, 4.519, 6.348], [7.14, 1.502, 12.291], [0.227, 0.651, 5.675], [0.451, 7.987, 6.516], [4.494, 1.259, 5.212], [8.965, 3.154, 11.421], [9.15, 10.117, 9.516], [8.303, 4.688, 9.642], [2.271, 8.38, 9.104], [1.443, 1.522, 9.613], [8.569, 3.064, 14.254], [8.563, 2.838, 5.752], [2.844, -0.026, 11.289], [8.208, 5.837, 5.722], [7.127, 2.07, 9.689], [2.876, 1.287, 7.299], [5.861, 5.632, 13.618], [8.455, 3.114, 7.366], [5.592, 3.574, 5.618], [1.744, 2.324, 12.133], [9.53, 8.482, 5.962], [0.432, 0.506, 7.291], [6.58, 5.996, 5.675], [1.726, 0.815, 5.013], [2.317, 6.024, 12.378], [4.114, 5.325, 6.609], [0.811, 6.047, 8.302], [7.326, 1.817, 5.337], [8.568, 7.239, 10.931], [5.191, 8.996, 11.587], [4.463, 10.44, 11.408], [5.317, 4.785, 12.309], [1.43, 6.865, 7.05], [7.411, 2.646, 11.196], [1.761, 5.754, 5.899], [9.538, 4.445, 10.648], [0.414, 4.065, 9.911], [8.563, 4.352, 5.066], [4.779, 6.11, 11.429], [5.712, 1.647, 7.45], [3.061, 7.686, 10.324], [5.797, 2.002, 5.88], [7.217, 6.901, 11.688], [2.737, 7.598, 7.68], [9.898, 2.016, 5.371], [8.138, 2.765, 20.909], [9.612, 9.764, 22.294], [0.495, 9.991, 16.944], [9.613, 2.764, 22.294], [1.774, 8.014, 21.191], [4.769, 3.949, 17.013], [0.407, 4.512, 22.662], [2.887, 6.264, 20.906], [7.955, 10.057, 17.472], [5.608, 6.266, 20.712], [8.466, 1.016, 22.722], [3.215, 4.514, 22.72], [8.136, 6.267, 20.91], [6.646, 6.007, 16.793], [5.979, 9.818, 18.437], [4.16, 7.838, 16.502], [0.407, 8.015, 22.664], [6.65, 7.948, 19.068], [5.607, 9.764, 20.713], [2.575, 0.029, 17.353], [2.421, 8.682, 16.241], [8.687, 6.424, 16.918], [0.361, 2.764, 20.706], [5.655, 1.014, 22.669], [2.889, 2.764, 20.906], [8.467, 8.017, 22.723], [4.361, 2.763, 22.296], [6.991, 8.418, 13.811], [7.024, 1.016, 21.198], [3.214, 1.015, 22.719], [3.996, 3.907, 12.463], [6.771, 1.06, 19.144], [7.026, 4.515, 21.196], [9.74, 1.222, 18.674], [0.586, 6.269, 18.624], [10.22, 9.542, 18.738], [0.358, 9.763, 20.707], [4.147, 6.092, 15.467], [0.359, 6.265, 20.707], [8.468, 4.517, 22.722], [7.562, 9.363, 15.494], [7.022, 8.016, 21.199], [1.776, 4.513, 21.191], [5.968, 8.715, 16.595], [0.781, 2.627, 18.417], [3.804, 2.519, 15.929], [6.557, 4.572, 19.098], [4.358, 9.764, 22.297], [1.732, 0.834, 19.069], [10.202, 2.886, 16.598], [2.185, 2.128, 17.046], [5.86, 2.736, 18.422], [1.775, 1.015, 21.19], [9.612, 6.265, 22.294], [4.036, 9.352, 18.084], [5.656, 4.514, 22.666], [1.363, 8.175, 19.06], [4.359, 6.263, 22.296], [5.61, 2.764, 20.712], [7.005, 1.899, 14.193], [4.249, 6.609, 18.14], [9.414, 7.764, 18.443], [3.214, 8.014, 22.718], [0.613, 6.597, 16.62], [0.406, 1.015, 22.662], [1.533, 4.462, 19.011], [9.105, 8.137, 15.768], [4.621, 1.321, 17.613], [8.749, 1.443, 16.958], [2.886, 9.765, 20.907], [8.135, 9.765, 20.91], [5.654, 8.014, 22.671], [5.961, 0.252, 14.952], [5.516, 3.187, 14.727], [0.413, 6.395, 12.916], [5.922, 7.654, 12.686], [2.671, 7.567, 13.664], [2.577, 3.469, 14.699], [0.724, 8.519, 9.678], [4.297, 8.671, 14.264], [0.451, 4.482, 13.481], [5.837, 6.279, 18.745], [9.016, 5.388, 15.296], [8.45, 0.627, 15.097], [7.207, 2.602, 16.952], [0.898, 7.89, 14.088], [2.208, 3.886, 13.02], [9.459, 5.182, 18.213], [3.438, 0.513, 15.331], [0.588, 8.21, 15.735], [5.544, 5.035, 15.559], [9.937, 3.947, 14.921], [9.415, 8.461, 11.58]]}, "run_times": ["melt and quench of 2 cells with the learned potential PET-MAD, 64 runs (165 atoms): 2,270 to 5,485 s each on 4 vCPUs (AMD EPYC, Intel Xeon).", "r²SCAN relaxation, 128 runs (165 atoms): 124 to 843 s each on 16 vCPUs (AMD EPYC, Intel Xeon).", "HSE06 single point, 4 runs (165 atoms): 485 to 1,230 s each on 16 vCPUs (AMD EPYC, Intel Xeon)."]}